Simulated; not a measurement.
{"series": "A radical breaks one of a surface atom's bonds (the etchant: X; the surface: Si(111), with one H on each top Si atom; the site: 1; the bond: to *Si (a back bond); the atom's end groups: X₃; the atom's bonds to the solid: 1; the atom that the radical attacks: the reacting one; the added atom: Ge)", "what_changes": "the halogen X", "about": "These values are gathered from the members' own records, and the series may have further members that aren't given here. A pair of members is compared in the methods that have both. The methods disagree on it if two put it in opposite orders, each by more than any stated margin, and it's otherwise too close to tell if one is within that margin. Signs are counted likewise. A percentage is null where the mean size is within the margin. Agreement between methods doesn't show that they're right.", "quantities": [{"quantity": "the barrier from the lowest earlier minimum on the surface to the saddle, in eV", "methods_and_checks": [{"for": ["F", "Cl", "Br"], "about": "Plane-wave PAW DFT on slabs in the DFT code, with no zero-point terms. A learned potential proposed the structures, r²SCAN+rVV10 converged them, and any other method is a single point on those. For five abstractions of H from silanes and germane by H or Br atoms in the gas, whose measured activation energies are 0.03 to 0.22 eV, r²SCAN+rVV10 and HSE06-D3(BJ) gave no barrier, and CCSD(T) on r²SCAN+rVV10's paths was 67% too low, so all missed our mark. The highest step of one atom's removal didn't predict the measured activation energies of eight whole etches of Si and SiO₂, and missed our mark. Three of those, all by halogens or their atoms, had a stage for which no path to a stable product was found, and the other five were off by 0.8 eV on average (about 80%). RPBE has no dispersion term, so can put a state that dispersion binds, as it does a large adsorbed molecule, far too high. The methods' agreement is therefore also counted without it. A value “on a cluster” is a hybrid's on the slab, corrected to the named method on a cluster that is cut from it, and so isn't independent of that hybrid's."}, {"for": ["I"], "about": "Plane-wave PAW DFT on slabs in the DFT code, with no zero-point terms. A learned potential proposed the structures, r²SCAN+rVV10 converged them, and any other method is a single point on those. For five abstractions of H from silanes and germane by H or Br atoms in the gas, whose measured activation energies are 0.03 to 0.22 eV, r²SCAN+rVV10 and HSE06-D3(BJ) gave no barrier, and CCSD(T) on r²SCAN+rVV10's paths was 67% too low, so all missed our mark. The highest step of one atom's removal didn't predict the measured activation energies of eight whole etches of Si and SiO₂, and missed our mark. Three of those, all by halogens or their atoms, had a stage for which no path to a stable product was found, and the other five were off by 0.8 eV on average (about 80%). RPBE has no dispersion term, so can put a state that dispersion binds, as it does a large adsorbed molecule, far too high. The methods' agreement is therefore also counted without it."}], "agreement": {"margin": 0.03, "all methods but RPBE and ωB97M-V on a cluster": {"on_each_pair's_order": {"agree": 1, "disagree": 0}}, "all methods": {"on_each_pair's_order": {"agree": 1, "disagree": 0}}, "HSE06-D3(BJ) against r²SCAN+rVV10": {"on_each_pair's_order": {"agree": 1, "disagree": 0}, "mean_difference": 0.225, "mean_absolute_difference_as_percent_of_the_mean_size": 57.7}, "rev-vdW-DF2 against r²SCAN+rVV10": {"on_each_pair's_order": {"agree": 1, "disagree": 0}, "mean_difference": -0.07, "mean_absolute_difference_as_percent_of_the_mean_size": 17.9}, "RPBE against r²SCAN+rVV10": {"on_each_pair's_order": {"agree": 1, "disagree": 0}, "mean_difference": 0.045, "mean_absolute_difference_as_percent_of_the_mean_size": 11.5}}}, {"quantity": "the largest rise on the whole way from the reactants to the products, any desorption included, in eV"}, {"quantity": "the saddle's energy from the gas, in eV", "methods_and_checks": [{"for": ["F", "Cl", "Br"], "about": "Plane-wave PAW DFT on slabs in the DFT code, with no zero-point terms. A learned potential proposed the structures, r²SCAN+rVV10 converged them, and any other method is a single point on those. For five abstractions of H from silanes and germane by H or Br atoms in the gas, whose measured activation energies are 0.03 to 0.22 eV, r²SCAN+rVV10 and HSE06-D3(BJ) gave no barrier, and CCSD(T) on r²SCAN+rVV10's paths was 67% too low, so all missed our mark. The highest step of one atom's removal didn't predict the measured activation energies of eight whole etches of Si and SiO₂, and missed our mark. Three of those, all by halogens or their atoms, had a stage for which no path to a stable product was found, and the other five were off by 0.8 eV on average (about 80%). RPBE has no dispersion term, so can put a state that dispersion binds, as it does a large adsorbed molecule, far too high. The methods' agreement is therefore also counted without it. A value “on a cluster” is a hybrid's on the slab, corrected to the named method on a cluster that is cut from it, and so isn't independent of that hybrid's."}, {"for": ["I"], "about": "Plane-wave PAW DFT on slabs in the DFT code, with no zero-point terms. A learned potential proposed the structures, r²SCAN+rVV10 converged them, and any other method is a single point on those. For five abstractions of H from silanes and germane by H or Br atoms in the gas, whose measured activation energies are 0.03 to 0.22 eV, r²SCAN+rVV10 and HSE06-D3(BJ) gave no barrier, and CCSD(T) on r²SCAN+rVV10's paths was 67% too low, so all missed our mark. The highest step of one atom's removal didn't predict the measured activation energies of eight whole etches of Si and SiO₂, and missed our mark. Three of those, all by halogens or their atoms, had a stage for which no path to a stable product was found, and the other five were off by 0.8 eV on average (about 80%). RPBE has no dispersion term, so can put a state that dispersion binds, as it does a large adsorbed molecule, far too high. The methods' agreement is therefore also counted without it."}], "agreement": {"margin": 0.03, "all methods but RPBE and ωB97M-V on a cluster": {"on_each_pair's_order": {"agree": 1, "disagree": 0}}, "all methods": {"on_each_pair's_order": {"agree": 1, "disagree": 0}}, "HSE06-D3(BJ) against r²SCAN+rVV10": {"on_each_pair's_order": {"agree": 1, "disagree": 0}, "mean_difference": 0.275, "mean_absolute_difference_as_percent_of_the_mean_size": 289.5}, "rev-vdW-DF2 against r²SCAN+rVV10": {"on_each_pair's_order": {"agree": 1, "disagree": 0}, "mean_difference": -0.18, "mean_absolute_difference_as_percent_of_the_mean_size": 189.5}, "RPBE against r²SCAN+rVV10": {"on_each_pair's_order": {"agree": 1, "disagree": 0}, "mean_difference": 0.25, "mean_absolute_difference_as_percent_of_the_mean_size": 263.2}}}, {"quantity": "the reaction energy, in eV", "methods_and_checks": [{"for": ["F", "Cl", "Br"], "about": "Plane-wave PAW DFT on slabs in the DFT code, with no zero-point terms. A learned potential proposed the structures, r²SCAN+rVV10 converged them, and any other method is a single point on those. For five abstractions of H from silanes and germane by H or Br atoms in the gas, whose measured activation energies are 0.03 to 0.22 eV, r²SCAN+rVV10 and HSE06-D3(BJ) gave no barrier, and CCSD(T) on r²SCAN+rVV10's paths was 67% too low, so all missed our mark. The highest step of one atom's removal didn't predict the measured activation energies of eight whole etches of Si and SiO₂, and missed our mark. Three of those, all by halogens or their atoms, had a stage for which no path to a stable product was found, and the other five were off by 0.8 eV on average (about 80%). RPBE has no dispersion term, so can put a state that dispersion binds, as it does a large adsorbed molecule, far too high. The methods' agreement is therefore also counted without it. A value “on a cluster” is a hybrid's on the slab, corrected to the named method on a cluster that is cut from it, and so isn't independent of that hybrid's."}, {"for": ["I"], "about": "Plane-wave PAW DFT on slabs in the DFT code, with no zero-point terms. A learned potential proposed the structures, r²SCAN+rVV10 converged them, and any other method is a single point on those. For five abstractions of H from silanes and germane by H or Br atoms in the gas, whose measured activation energies are 0.03 to 0.22 eV, r²SCAN+rVV10 and HSE06-D3(BJ) gave no barrier, and CCSD(T) on r²SCAN+rVV10's paths was 67% too low, so all missed our mark. The highest step of one atom's removal didn't predict the measured activation energies of eight whole etches of Si and SiO₂, and missed our mark. Three of those, all by halogens or their atoms, had a stage for which no path to a stable product was found, and the other five were off by 0.8 eV on average (about 80%). RPBE has no dispersion term, so can put a state that dispersion binds, as it does a large adsorbed molecule, far too high. The methods' agreement is therefore also counted without it."}], "agreement": {"margin": 0.03, "all methods but CCSD(T) on a cluster and RPBE and ωB97M-V on a cluster": {"on_each_pair's_order": {"agree": 6, "disagree": 0}}, "all methods": {"on_each_pair's_order": {"agree": 6, "disagree": 0}}, "HSE06-D3(BJ) against r²SCAN+rVV10": {"on_each_pair's_order": {"agree": 6, "disagree": 0}, "mean_difference": 0.318, "mean_absolute_difference_as_percent_of_the_mean_size": 34.9}, "rev-vdW-DF2 against r²SCAN+rVV10": {"on_each_pair's_order": {"agree": 6, "disagree": 0}, "mean_difference": 0.0475, "mean_absolute_difference_as_percent_of_the_mean_size": 9.1}, "RPBE against r²SCAN+rVV10": {"on_each_pair's_order": {"agree": 6, "disagree": 0}, "mean_difference": -0.53, "mean_absolute_difference_as_percent_of_the_mean_size": 58.2}, "ωB97M-V on a cluster against r²SCAN+rVV10": {"on_each_pair's_order": {"agree": 3, "disagree": 0}, "mean_difference": 0.29, "mean_absolute_difference_as_percent_of_the_mean_size": 24.0}, "CCSD(T) on a cluster against r²SCAN+rVV10": {"on_each_pair's_order": {"agree": 1, "disagree": 0}, "mean_difference": 0.185, "mean_absolute_difference_as_percent_of_the_mean_size": 11.8}}}, {"quantity": "the adsorption energy, in eV", "methods_and_checks": ["Plane-wave PAW DFT on slabs in the DFT code, with no zero-point terms. A learned potential proposed the structures, r²SCAN+rVV10 converged them, and any other method is a single point on those. For five abstractions of H from silanes and germane by H or Br atoms in the gas, whose measured activation energies are 0.03 to 0.22 eV, r²SCAN+rVV10 and HSE06-D3(BJ) gave no barrier, and CCSD(T) on r²SCAN+rVV10's paths was 67% too low, so all missed our mark. The highest step of one atom's removal didn't predict the measured activation energies of eight whole etches of Si and SiO₂, and missed our mark. Three of those, all by halogens or their atoms, had a stage for which no path to a stable product was found, and the other five were off by 0.8 eV on average (about 80%). RPBE has no dispersion term, so can put a state that dispersion binds, as it does a large adsorbed molecule, far too high. The methods' agreement is therefore also counted without it. A value “on a cluster” is a hybrid's on the slab, corrected to the named method on a cluster that is cut from it, and so isn't independent of that hybrid's."], "agreement": {"margin": 0.03, "all methods but CCSD(T) on a cluster and RPBE and ωB97M-V on a cluster": {"on_each_pair's_order": {"agree": 1, "disagree": 0}}, "all methods": {"on_each_pair's_order": {"agree": 0, "disagree": 0, "too_close_to_tell": 1}}, "HSE06-D3(BJ) against r²SCAN+rVV10": {"on_each_pair's_order": {"agree": 1, "disagree": 0}, "mean_difference": 0.05, "mean_absolute_difference_as_percent_of_the_mean_size": 13.3}, "rev-vdW-DF2 against r²SCAN+rVV10": {"on_each_pair's_order": {"agree": 1, "disagree": 0}, "mean_difference": -0.09, "mean_absolute_difference_as_percent_of_the_mean_size": 24.0}, "RPBE against r²SCAN+rVV10": {"on_each_pair's_order": {"agree": 0, "disagree": 0, "too_close_to_tell": 1}, "mean_difference": 0.21, "mean_absolute_difference_as_percent_of_the_mean_size": 56.0}, "ωB97M-V on a cluster against r²SCAN+rVV10": {"on_each_pair's_order": {"agree": 1, "disagree": 0}, "mean_difference": 0.155, "mean_absolute_difference_as_percent_of_the_mean_size": 41.3}}}]}